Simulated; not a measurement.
{"formula": "La6IrPt5", "space_group": "C2/m", "property": "electric field gradients and quadrupole couplings", "method": {"name": "r²SCAN", "program": "dft", "known_error": "In our tests on 74 crystals, 83 quadrupole couplings of various elements lay typically 10% from the measured ones, and within 25% four times in five, though small ones can be far off."}, "notes": ["Spin–orbit coupling is left out, which can move the gradients at and beside Ir and Pt. In our tests it moved some heavy elements' by next to nothing, and Bi's in Bi₂Se₃ by over half."], "caution": "Some of these results are doubtful; see the notes after them.", "structure": {"cell": {"a": 7.337, "b": 12.681, "c": 7.331, "beta": 109.49}, "sites": [["La", "4i", 0.2425, 0, 0.7526], ["La", "8j", 0.2438, 0.1625, 0.2445], ["Ir", "2a", 0, 0, 0], ["Pt", "2d", 0, 0.5, 0.5], ["Pt", "4g", 0, 0.3339, 0], ["Pt", "4h", 0, 0.1702, 0.5]], "relaxed_in": "r²SCAN", "starting_structure": "a calculated one from the Alexandria database"}, "values": {"sites": null}, "ground_state": {"method": "r²SCAN", "program": "dft", "energy_above_hull_meV_per_atom": 38, "magnetic_order": "none"}, "notes_on_the_results": {"notes": ["The gradients are for atoms at rest. Vzz is the tensor's principal value of largest size, in 10²¹ V/m², and η its asymmetry. C_Q is the size of eQVzz/h, for ¹⁹¹Ir, which has spin 3/2 and Q = +816 mb (Stone, IAEA, INDC(NDS)-0833, 2021). A site's number counts its element's sites in the structure's order. None is given as a value, since a gradient at Ir didn't settle.", "The gradient at Ir didn't settle, since its Vzz of about −1.31 changes by 0.65 on a coarser mesh of k-points.", "Vzz at other sites: La1 +0.32, La2 +0.51, Pt1 −3.83, Pt2 +0.46, Pt3 +1.88. Vzz at La, Pt2 and Pt3 is unsure, since it changes much with the k-points.", "At another element's site that isn't called unsure, a coarser mesh of k-points may change the gradient by up to a quarter, or by 0.04 × 10²¹ V/m² where it is small."]}, "run_times": {"this_property": ["r²SCAN single point with electric field gradients, 2 runs (12 atoms, 800 eV cutoff): 63 s (288 k-points) and 69 s (576 k-points) on 16 vCPUs."]}}